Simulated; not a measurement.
{"step": "SiF* → F* + Si*", "face": "Ti₅Si₃(0001)", "about": "Part of a network of reactions for the thermal atomic layer deposition of Ti5Si3 on itself. The slab was cut from the crystal at rev-vdW-DF2's lattice (a = 7.444, c = 5.105 Å), and is 7.7 Å thick, with its lowest 53% of atoms held and Si and Ti outermost. In rev-vdW-DF2 it had the lowest surface energy of 13 endings of 3 low-index faces that aren't polar, each in its smallest cell, at chemical potentials midway between those of the film's equilibria with its two neighbouring solids. It's a magnet in rev-vdW-DF2, with up to 0.3 μB on an atom, and the learned potentials that proposed its structures take no spin. In rev-vdW-DF2's tests of this slab with Cl, CO and an adatom, a finer k-mesh than the energies' moved an energy of adsorption by up to 0.005 eV (0.2%), and more held layers by 0.08 eV (3.8%), where the percentages are of those energies' mean size. The moments lie in the slab's held underside, and the calculated crystal has none. They vary by a few μB a cell with the method and the k-mesh, at little cost in energy. r²SCAN+rVV10 would make the clean slab a stronger magnet, and 10 meV an atom lower than without spin, but that state isn't used.", "method": "Plane-wave PAW DFT in our DFT code. rev-vdW-DF2 made the structures and vibrations, from starts that learned potentials proposed, and r²SCAN+rVV10, optB88-vdW and RPBE are single points on those structures. optB88-vdW is close kin to rev-vdW-DF2, so their agreement shows little, and RPBE has no dispersion, so it binds large fragments too weakly. A star marks what is adsorbed. Each fragment is alone in its cell on a clean face, where a film that grows is crowded and rough. Energies are electronic, with no zero-point energy unless they say so. The slab is Ti54Si36, with its lowest 48 atoms held, in a cell of 1.44 nm² by 25 Å, with a dipole correction. Its k-mesh is 2×2 shifted for structures and 3×3 shifted for energies, which are extrapolated from a Gaussian smearing of 0.2 eV. Each energy had a search for lower electronic states. rev-vdW-DF2's also tested for a magnet, and the other methods have spin only where it found one. Wavenumbers are with the slab held still, so by the reduced mass the stretch of a bond to one of its atoms is too low, by up to about half where that atom is much the lighter. Reactants and products are each at their lowest found, and apart, from runs that aren't among those timed here. Atoms count as bonded within 1.22 times the sum of their covalent radii plus 0.1 Å, and hollows of different stacking aren't told apart.", "search": "The learned potential PET-MAD began 18 scans and 40 guesses with the bonds half made, and refined the lowest, which it also tried at 24 other places. Another learned potential climbed from 32 copies of the lowest tops. DFT tried 1 of the lowest paths, and a lower one may exist. Moves between sites and conformers are taken to be faster than the step. One calculator jumped between all these structures, which is the likely cause of any warning on its trajectory's energy.", "known_errors": ["Against 15 barriers of small molecules on Ru, Rh, Ir and NiAl, derived from measurements (three are those of functionals that match molecular beams, one of them RPBE), the mean absolute error was 0.41 eV (46% of the mean size) in rev-vdW-DF2, 0.50 (55%) in r²SCAN+rVV10, 0.35 (39%) in optB88-vdW and 0.16 (18%) in RPBE. On average rev-vdW-DF2 put the 7 from the gas 0.56 eV (77%) too low, the 5 splittings on the surface 0.29 eV (31%) too low and the 3 recombinations 0.28 eV (22%) too high. In rev-vdW-DF2, 29 differences between them of over 0.2 eV (0.87 on average) were 58% off, and 86% had the right sign. So rev-vdW-DF2 missed our pass mark (0.2 eV and 25%, with differences under 50% off and 85% right in sign). RPBE met it. Trends between faces are barely tested. No measured case had a halogen, a precursor or a large ligand, or was on Mo or a silicide.", "A random 162 steps were searched again on PET-MAD alone, about three times as hard and from another seed. In rev-vdW-DF2 its top was over 0.1 eV lower (about 14% of a typical barrier) in 24, and that much higher in 11. Only 10 of the lower ones were converged saddles that lead to the products, and those were at most 0.5 eV lower.", "As a test of the program alone, VASP made r²SCAN+rVV10 single points on the same structures for 1099 steps of smaller fragments without spin. Its barriers differed from our DFT code's by a mean 0.004 eV (0.6% of their mean size), and by at most 0.03."], "outcome": "The top is a saddle that was converged on DFT's forces, with a negative curvature along its mode. DFT relaxations from its two sides gave the structures before and after it. Those could stop at 0.05 eV/Å, so either may be a shelf and no true minimum.", "top_above_the_reactants_eV": {"rev-vdW-DF2": 0.15, "r²SCAN+rVV10": 0.27, "optB88-vdW": 0.13, "RPBE": 0.28, "range": "0.15 eV, 72% of their mean size (0.14 eV without RPBE)"}, "reaction_energy_eV": {"rev-vdW-DF2": -1.25, "r²SCAN+rVV10": -1.33, "optB88-vdW": -1.25, "RPBE": -0.92, "range": "0.41 eV, 35% of their mean size (0.08 eV without RPBE)", "signs": "agree"}, "rates": {"about": "By transition-state theory, at kT/h over the highest in free energy of the top and the two sides, with no tunnelling, diffusion or count of equivalent paths. Where two fragments meet, a constant is per site, and is to be multiplied by both coverages. The adsorbate's atoms vibrate harmonically on a rigid slab, with imaginary modes and those under 50 cm⁻¹ raised to that, which understates the entropy of what is loosely bound.", "°C": [200, 300, 400], "forward": {"rev-vdW-DF2_zero_point_change_to_the_top_eV": -0.03, "rev-vdW-DF2_prefactor_over_the_top_at_300_°C_per_s": "2.5e+12", "log10_rate_constant_per_s": {"rev-vdW-DF2": [11.0, 11.3, 11.5], "r²SCAN+rVV10": [9.8, 10.3, 10.6], "optB88-vdW": [11.3, 11.5, 11.6], "RPBE": [9.6, 10.1, 10.5], "range": [1.7, 1.4, 1.1], "range_without_RPBE": [1.5, 1.2, 1.0]}}, "backward": {"rev-vdW-DF2_zero_point_change_to_the_top_eV": -0.02, "rev-vdW-DF2_prefactor_over_the_top_at_300_°C_per_s": "1.2e+13", "log10_rate_constant_per_s": {"rev-vdW-DF2": [-1.7, 0.9, 2.8], "r²SCAN+rVV10": [-3.7, -0.7, 1.3], "optB88-vdW": [-1.4, 1.1, 2.9], "RPBE": [0.5, 2.7, 4.3], "range": [4.2, 3.4, 3.0], "range_without_RPBE": [2.3, 1.8, 1.6]}}}, "in_rev-vdW-DF2": {"apart": {"SiF*": "Si to 1 Si and 3 Ti", "F*": "F to 3 Ti", "Si*": "Si to 1 Si and 3 Ti"}, "along_the_path": {"before": {"eV_against_the_top_on_the_structures_mesh": -0.13, "parting_F1–Si2_Å": 1.78, "bonded": "F to 1 Ti; Si to 3 Ti"}, "top": {"eV_against_the_top_on_the_structures_mesh": 0.0, "parting_F1–Si2_Å": 2.19, "bonded": "F to 1 Ti; Si to 3 Ti"}, "after": {"eV_against_the_top_on_the_structures_mesh": -0.24, "parting_F1–Si2_Å": 3.11, "bonded": "F to 1 Ti; Si to 1 Si and 3 Ti"}}, "at_the_top": {"bonds_to_the_slab_Å": {"F1–Ti(s)": [1.89], "Si2–Ti(s)": [2.48, 2.48, 2.67]}, "own_bonds_Å": {"F1–Si2": 2.19}, "bader_charge_e": -1.11, "bader_charges_e": {"F1": -0.72, "Si2": -0.38}, "work_function_eV": {"clean": 4.54, "with_it": 4.9}, "d_band_centre_of_the_bonded_atoms_when_clean_eV": 0.95, "moment_of_the_cell_μB": {"clean": 2.07, "with_it": 2.47}, "largest_move_of_a_slab_atom_Å": 0.32, "wavenumbers_cm-1": "155i 142 150 229 257 464", "structure_Å": "F1 0.00 0.00 2.00; Si2 0.00 2.15 1.60; Ti(s) 0.00 -0.07 0.11; Ti(s) -1.65 2.64 -0.18; Ti(s) 1.65 2.64 -0.18"}}, "doubts": ["Some of these results are doubtful; see the notes after them."], "notes_on_the_results": {"doubts": ["SiF* has no spin in r²SCAN+rVV10, which would make the slab a stronger magnet. Its energy includes rev-vdW-DF2's change with spin less the clean slab's, of -0.02 eV.", "SiF* had the program's warning on its electronic state: unconfirmed state.", "F* has no spin in r²SCAN+rVV10, which would make the slab a stronger magnet. Its energy includes rev-vdW-DF2's change with spin less the clean slab's, of -0.04 eV.", "F* had the program's warning on its electronic state: changed order, unconfirmed state.", "Si* has no spin in r²SCAN+rVV10, which would make the slab a stronger magnet. Its energy includes rev-vdW-DF2's change with spin less the clean slab's, of -0.01 eV.", "Si* had the program's warning on its electronic state: unconfirmed state.", "The top has no spin in r²SCAN+rVV10, which would make the slab a stronger magnet. Its energy includes rev-vdW-DF2's change with spin less the clean slab's, of -0.01 eV.", "The top had the program's warning on its electronic state: unconfirmed state."]}, "run_times": ["a search for a fragment's poses with the learned potential PET-MAD (92 atoms): 260 s on 16 vCPUs (Intel Xeon).", "a search for a step's saddles with the learned potential PET-MAD (92 atoms): 795 s on 16 vCPUs (Intel Xeon).", "rev-vdW-DF2 search for a saddle and its ends in our DFT code, with the learned potential PET-MAD choosing the steps (92 atoms): 890 s on 16 vCPUs (AMD EPYC).", "rev-vdW-DF2 relaxation of a slab in our DFT code (90 atoms): 360 s on 16 vCPUs (AMD EPYC).", "rev-vdW-DF2 single point on a slab in our DFT code, with a search for lower electronic states, 5 runs (90 to 92 atoms): 38 to 9,352 s each on 16 vCPUs (AMD EPYC, Intel Xeon).", "r²SCAN+rVV10 single point on a slab in our DFT code, with a search for lower electronic states, 2 runs (90 to 92 atoms): 166 to 334 s each on 16 vCPUs (AMD EPYC, Intel Xeon).", "optB88-vdW single point on a slab in our DFT code, with a search for lower electronic states, 2 runs (90 to 92 atoms): 889 to 1,247 s each on 16 vCPUs (AMD EPYC).", "RPBE single point on a slab in our DFT code, with a search for lower electronic states, 2 runs (90 to 92 atoms): 1,175 to 1,838 s each on 16 vCPUs (AMD EPYC, Intel Xeon).", "searches for saddles and their ends with a learned potential, and not DFT (92 atoms): 15 s on one shared H100.", "rev-vdW-DF2 force constants of an adsorbate by finite differences in our DFT code (92 atoms): 768 s on 16 vCPUs (Intel Xeon)."]}